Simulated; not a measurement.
{"formula": "Rb2ZnGe2O6", "space_group": "C222_1", "property": "electric field gradients and quadrupole couplings", "method": {"name": "r²SCAN", "program": "dft", "known_error": "In our tests on 74 crystals, 83 quadrupole couplings of various elements lay typically 10% from the measured ones, and within 25% four times in five, though small ones can be far off."}, "notes": ["The gradients are for atoms at rest. Vzz is the tensor's principal value of largest size. A coupling is the size of eQVzz/h, for the isotope's tabulated quadrupole moment Q (Stone, IAEA, INDC(NDS)-0833, 2021). A site's number counts its element's sites in the structure's order.", "The remaining notes are on the crystal's structure and ground state.", "The gap in r²SCAN is typically 20 to 30% too narrow, by our tests."], "caution": "Some of these results are doubtful; see the notes after them.", "structure": {"cell": {"a": 6.609, "b": 9.86, "c": 10.962}, "sites": [["Rb", "8c", 0.1152, 0.1738, 0.0752], ["Zn", "4b", 0, 0.8085, 0.25], ["Ge", "8c", 0.1555, 0.4828, 0.8607], ["O", "4a", 0.5129, 0, 0], ["O", "4b", 0, 0.4375, 0.25], ["O", "8c", 0.1269, 0.0798, 0.625], ["O", "8c", 0.1964, 0.313, 0.83]], "relaxed_in": "r²SCAN", "starting_structure": "a guess, made by putting other elements into another crystal's structure, and relaxing or resizing it with learned potentials"}, "values": {"sites": {"Rb": {"Vzz_1e21_V_per_m2": 4.93, "asymmetry": 0.56, "isotope": "87Rb", "quadrupole_coupling_size_MHz": 15.9, "highest_NQR_line_MHz": 8.35}, "Zn": {"Vzz_1e21_V_per_m2": 2.63, "asymmetry": 0.38, "Vzz_axis": "at 88° to its shortest bond (to O)", "isotope": "67Zn", "quadrupole_coupling_size_MHz": 7.76, "highest_NQR_line_MHz": 2.27}, "Ge": {"Vzz_1e21_V_per_m2": -7.95, "asymmetry": 0.49, "isotope": "73Ge", "quadrupole_coupling_size_MHz": 37.7, "highest_NQR_line_MHz": 6.15}, "O1": {"Vzz_1e21_V_per_m2": 9.37, "asymmetry": 0.85, "isotope": "17O", "quadrupole_coupling_size_MHz": 5.8, "highest_NQR_line_MHz": 1.57}, "O2": {"Vzz_1e21_V_per_m2": 10.6, "asymmetry": 0.54, "isotope": "17O", "quadrupole_coupling_size_MHz": 6.59, "highest_NQR_line_MHz": 1.88}, "O3": {"Vzz_1e21_V_per_m2": 10.1, "asymmetry": 0.34, "isotope": "17O", "quadrupole_coupling_size_MHz": 6.25, "highest_NQR_line_MHz": 1.83}, "O4": {"Vzz_1e21_V_per_m2": 9.86, "asymmetry": 0.34, "isotope": "17O", "quadrupole_coupling_size_MHz": 6.1, "highest_NQR_line_MHz": 1.79}}}, "ground_state": {"method": "r²SCAN", "program": "dft", "energy_above_hull_meV_per_atom": 0, "magnetic_order": "none"}, "notes_on_the_results": {"notes": ["Where the asymmetry is near 1, Vzz's sign and axis say little."]}, "run_times": {"this_property": ["r²SCAN single point with electric field gradients (22 atoms, 120 k-points): 55 s on 4 vCPUs (Intel Xeon)."]}}